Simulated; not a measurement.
{"formula": "CaAgAlF6", "space_group": "P-31c", "property": "electronic permittivity and Born charges", "method": {"name": "HSE06 perturbation theory, with the ions held, on the structure from r²SCAN", "program": "dft", "known_error": "In our tests of HSE06 on 19 crystals without moments, the electronic permittivity was typically 2% from the measured one, and at worst 35% too low."}, "notes": ["The indices and the reflectance, at normal incidence, hold well below the gap and above the vibrations, and the polarisability is by Clausius and Mossotti's relation. A single permittivity is a mean over directions, and the single index and the reflectance follow from the mean electronic permittivity. The principal indices are listed lowest first, and the birefringence is their spread.", "Tensors have x along a and y in the plane of a and b, and a Born tensor is that of the atom at its site's listed position, with a row for each direction of the field.", "The structure's stability wasn't tested in HSE06.", "The remaining notes are on the crystal's structure and ground state.", "r²SCAN puts Cu's and Ag's filled d levels too high, so such a compound's gap is typically 1 to 2 eV too narrow, and can close."], "structure": {"cell": {"a": 5.589, "c": 9.226}, "sites": [["Ag", "2b", 0, 0, 0], ["Ca", "2c", "1/3", "2/3", 0.25], ["Al", "2d", "2/3", "1/3", 0.25], ["F", "12i", 0.0593, 0.4028, 0.6401]], "relaxed_in": "r²SCAN", "starting_structure": "a calculated one from the Alexandria database"}, "values": {"electronic_permittivity": 2.09, "refractive_index": 1.44, "principal_refractive_indices": [1.425, 1.454, 1.454], "birefringence": 0.029, "reflectance_below_the_gap": 0.033, "electronic_polarisability_Å3_per_formula_unit": 7.92, "electronic_permittivity_tensor": [[2.11, 0, 0], [0, 2.11, 0], [0, 0, 2.03]], "born_charges_e": [{"site": "Ag", "mean": 1.33, "tensor": [[1.38, 0.01, 0], [-0.01, 1.38, 0], [0, 0, 1.25]]}, {"site": "Ca", "mean": 2.34, "tensor": [[2.49, 0, 0], [0, 2.49, 0], [0, 0, 2.04]]}, {"site": "Al", "mean": 2.88, "tensor": [[2.98, 0, 0], [0, 2.98, 0], [0, 0, 2.69]]}, {"site": "F", "mean": -1.09, "tensor": [[-1.12, -0.1, 0.08], [-0.1, -1.16, -0.29], [0.08, -0.29, -1.0]]}]}, "ground_state": {"method": "r²SCAN", "program": "dft", "energy_above_hull_meV_per_atom": 61, "magnetic_order": "none"}, "run_times": {"this_property": ["HSE06 single point (18 atoms, 12 k-points): 7 s on 16 vCPUs (AMD EPYC).", "HSE06 DFPT permittivity and Born charges with their ground state (18 atoms, 12 k-points, further k-points of its own for the field's response): 47 s on 16 vCPUs (Intel Xeon).", "Together these used 14 vCPU-minutes."]}}